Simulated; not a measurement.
{"formula": "BaAl(BO3)F2", "space_group": "P-62c", "property": "point defect", "of": {"defect": "Si on Al's site"}, "method": {"name": "DD-RSH-CAM supercell at one k-point, with the atoms held where r²SCAN left them after a search in PBEsol, and corrected for its size", "program": "VASP 6.6.1, with our DFT code for the band gap and the permittivities, and pydefect 0.10.1 for the correction", "known_error": "Seventeen donors' levels were 0.19 eV from measured ones on average, but the six deeper than 0.1 eV were 0.4 off and the worst 1.7."}, "notes": ["Charges from +1 to −3 were calculated, in a supercell of 64 atoms whose images lie 9.8 Å apart. There, at one mean-value k-point, away from Γ, VASP relaxed 20 defect structures with PBEsol, and then, with r²SCAN, the best at each charge that the defect held. A relaxation stops, often at its first step in the second functional, once it is predicted to gain under 4 meV more in the first or 8 meV in the second, and that gain is counted. One that runs out of steps may have up to 50 meV left. The size correction (after Kumagai and Oba) uses a static permittivity of 8.7 to 9.3 by axis.", "Only the nearest neighbours are listed, so longer bonds may be left out.", "The remaining notes are on the crystal's structure and ground state.", "The gap in r²SCAN is typically 20 to 30% too narrow, by our tests."], "caution": "Some of these results are doubtful; see the notes after them.", "structure": {"cell": {"a": 4.887, "c": 9.372}, "sites": [["Ba", "2a", 0, 0, 0], ["Al", "2c", "1/3", "2/3", 0.25], ["B", "2d", "2/3", "1/3", 0.25], ["O", "6h", 0.3829, 0.0555, 0.25], ["F", "4f", "1/3", "2/3", 0.0538]], "relaxed_in": "r²SCAN", "starting_structure": "a calculated one from the Materials Project"}, "values": {"host_band_gap_eV": 10.95, "stable_charges": null, "transition_levels": [{"charges": "+1/-1", "above_valence_band_eV": 8.38, "below_conduction_band_eV": 2.57}, {"charges": "-1/-2", "above_valence_band_eV": 9.16, "below_conduction_band_eV": 1.79}, {"charges": "-2/-3", "above_valence_band_eV": null, "below_conduction_band_eV": null}]}, "ground_state": {"method": "r²SCAN", "program": "our DFT code", "energy_above_hull_meV_per_atom": 0, "magnetic_order": "none"}, "notes_on_the_results": {"notes": ["VASP then ran DD-RSH-CAM on five of the defect's structures and on the perfect cell, with the atoms held. Those are the states that were stable in r²SCAN or might become so, and the hybrid hasn't tested any other charge. The valence-band top is the perfect cell's highest level, moved by r²SCAN's step from its k-point to the true top, and the gap of 11.0 eV is DD-RSH-CAM's by our DFT code. DD-RSH-CAM's share of exact exchange falls from 100% at short range to 38% at long range, which is the inverse of the crystal's electronic permittivity, and is half way between at 0.3 Å.", "The study in r²SCAN has these doubts. At a charge of −3, but for the move of the conduction-band bottom to HSE06's, electrons are bound hardly more deeply than in the perfect crystal, if at all, and may lie on the host. So that charge isn't counted. Whether a charge more negative than −1 is stable isn't known, since that turns on an energy that this method can't give. The hybrid ran only on its structures, so a level beside a charge of −3 isn't settled here either.", "As the Fermi level rises through the gap, the defect's charge seems to go from +1 to −1, then −2, then −3. (+1/−1) lies 8.38 eV above the valence-band top and 2.57 eV below the conduction-band bottom. It takes more than one electron at once (negative U), and there the charge 0 lies 1.08 eV higher. (−1/−2) lies 9.16 eV above the valence-band top and 1.79 eV below the conduction-band bottom. (−2/−3) isn't settled, and came out 9.18 eV above the valence-band top and 1.77 eV below the conduction-band bottom.", "Counting from the valence-band top, the study from r²SCAN's energies, in HSE06's gap of 8.3 eV, has (+1/−1) at 6.44 eV; (−1/−3) at 7.20 eV. That puts (+1/−1) 1.86 eV and (−1/−3) 1.10 eV below HSE06's conduction-band bottom. Not all of that study's levels are settled.", "At a charge of +1, it has 3 O at 1.66 Å and 2 F at 1.75 Å, where Al had 3 O at 1.79 Å and 2 F at 1.84 Å. At a charge of −1, it has 2 O at 1.71 to 1.75 Å and 1 F at 1.76 Å, where Al had 3 O at 1.79 Å and 2 F at 1.84 Å (of which 1 O is now 2.68 Å away and 1 F is now 2.81 Å away), and one F atom has moved 1.1 Å away from the defect's site. At a charge of −2, with one unpaired electron and 58% of the atoms' spin on one Si, it has 2 O at 1.73 to 1.80 Å, where Al had 3 O at 1.79 Å and 2 F at 1.84 Å (of which 1 O is now 2.69 Å away and 2 F are now 2.89 Å away), and one O atom has moved 1.1 Å away from the defect's site. At a charge of −3, it has 2 O at 1.75 to 1.83 Å and 1 B at 2.12 Å, where Al had 3 O at 1.79 Å and 2 F at 1.84 Å (of which 1 O is now 3.13 Å away and 2 F are now 2.73 to 3.11 Å away), and lies 0.5 Å off the site, and 2 O atoms have moved 1.0 to 1.2 Å off their sites.", "At a charge of −3, DD-RSH-CAM leaves a force of 1.1 eV/Å, net of any in the perfect cell, on an atom, so that state might gain up to some tenths of an eV by relaxing.", "In the study in r²SCAN, the last electron at a charge of −2 is bound hardly more deeply, if at all, than one that traps itself in the perfect crystal, which gains 1.10 eV with its self-interaction avoided. So it may belong or pass to the host, and that charge may not be stable. In our tests on nine oxides of Zn, Cd or main-group metals, DD-RSH-CAM's gap was always wider than the measured one, by 0.7 eV on average. So this gap may be too wide, and levels may lie nearer one edge or both than is given."]}, "run_times": {"this_property": ["Our DFT code, r²SCAN DFPT permittivity and Born charges with their ground state (16 atoms, 75 k-points, further k-points of its own for the field's response): 10 s on 16 vCPUs (AMD EPYC).", "Our DFT code, RPA@r²SCAN dielectric matrix at one q-point with its ground state (16 atoms, 4 k-points, 808 empty bands, 150 eV screening cutoff): 11 s on 16 vCPUs (Intel Xeon).", "Our DFT code, DD-RSH-CAM single point (16 atoms, 32 k-points): 25 s on 16 vCPUs (Intel Xeon).", "Our DFT code, DD-RSH-CAM's screened stand-in single point with band energies (16 atoms, 32 k-points, bands at 2 k-points): 33 s on 16 vCPUs (Intel Xeon).", "Our DFT code, r²SCAN single point (16 atoms, 75 k-points): 14 s on 4 vCPUs (Intel Xeon).", "Our DFT code, HSE06 single point with band energies (16 atoms, 32 k-points, bands at 2 k-points): 30 s on 16 vCPUs (Intel Xeon).", "Our DFT code, r²SCAN single point with band energies (16 atoms, 108 k-points, bands at 4 k-points): 19 s on 4 vCPUs (Intel Xeon).", "Our DFT code, r²SCAN DFPT Γ-point phonons, permittivity and Born charges with their ground state (16 atoms, 75 k-points, further k-points of its own for the field's response): 27 s on 16 vCPUs (AMD EPYC).", "pydefect, finite-size charge corrections, 26 runs: 1 to 4 s each on 4 vCPUs (AMD EPYC), summing to 44 s.", "Its runs, timed or not, include those on the perfect crystal, and the semilocal search for the defect's structures."]}}